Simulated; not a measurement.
{"formula": "HfZr4N", "space_group": "C2/c", "property": "optical response and colour of a metal", "method": {"name": "r²SCAN", "program": "dft", "known_error": "In our tests on 21 metals, its reflectance near 633 nm missed the measured one by 4 percentage points in the median, but by 19 to 28 in copper, TiN and AuAl₂, and in an earlier test by 38 in VN."}, "notes": ["The spectrum is that of independent particles, without local fields or spin–orbit coupling. The free electrons' damping isn't calculated, but taken as 0.1 eV. The transitions between bands are smeared by 0.1 eV, and their lifetimes, which would smooth peaks and dips, are left out.", "A reflectance is a flat surface's at normal incidence, and the colour is that of its mirror reflection in daylight. They and ε are means over polarisations. The film is free-standing and has that mean ε, and the sunlight is AM1.5G. The sphere is far smaller than the wavelength, and a value for a range is a mean over photon energy.", "The lowest plasmon is taken as the first energy at which ε₁ rises through zero with an ε₂ under 2, or under 5 if that zero is sharp. The strongest peak of energy loss can lie far higher. Over 8 eV ε₁ often grazes zero, so the plasmon can be many eV wide, and another zero could have counted. Its energy hasn't been tested against measurement."], "values": {"unscreened_plasma_energy_of_free_electrons_eV": 2.2, "least_unscreened_plasma_energy_over_polarisations_eV": 1.71, "polarisation_of_plasmon_and_onset": "in the direction in which the crystal conducts best", "lowest_plasmon_eV": 17.15, "interband_onset_eV": null, "reflectance_percent": {"450 nm": 54, "550 nm": 57, "633 nm": 57, "650 nm": 57}, "permittivity_at_633_nm": {"ε1": 0.79, "ε2": 24}, "interband_ε2": {"0.5 eV": 57, "0.75 eV": 49, "1 eV": 38, "1.25 eV": 29, "1.5 eV": 27, "2 eV": 24, "3 eV": 13, "5 eV": 7.7}, "colour_CIELAB": {"L*": 80, "a*": 0, "b*": 2, "C*": 2}, "sunlight_absorbed_by_an_opaque_piece_percent": 43, "daylight_through_a_10_nm_film_percent": 21, "width_of_hyperbolic_range_eV": 0.0, "absorption_of_a_small_sphere_in_water_um2_per_um3": {"400 to 700 nm": 15, "700 to 1350 nm": 4.5}, "mean_interband_ε2_from_800_to_2500_nm": 39}, "structure": {"cell": {"a": 14.256, "b": 5.655, "c": 6.122, "beta": 104.21}, "sites": [["Hf", "4e", 0, 0.0834, 0.25], ["Zr", "8f", 0.1019, 0.4111, 0.952], ["Zr", "8f", 0.2033, 0.0747, 0.6575], ["N", "4c", 0.25, 0.25, 0]], "relaxed_in": "r²SCAN", "starting_structure": "a calculated one from the Alexandria database"}, "ground_state": {"method": "r²SCAN", "program": "dft", "energy_above_hull_meV_per_atom": 34, "magnetic_order": "none"}, "notes_on_the_results": {"notes": ["The free electrons' plasma energy is 2.20 eV (2.5 along b, 2.3 at 28° from c and 1.7 at 42° from a). The plasmon is given for light polarised in the direction in which the crystal conducts best. That polarisation's ε₁ first rises through zero at 0.41 eV, but with an ε₂ of 57 that is too damped to count as a plasmon. The lowest zero that is sharp, or has little loss, is the plasmon at 17.15 eV.", "For light polarised in the direction in which the crystal conducts best, the ε₂ of the transitions between bands is already over 1 at 0.3 eV, the lowest energy that is looked at, so no onset is given. A clear window, in which it stays under 1 just above the plasmon, is looked for only where the plasmon lies under 5 eV.", "At 633 nm, by axis, ε is −4.3 + 24i at 25° from c, 2.4 + 24i along b and 4.3 + 26i at 39° from a. Depending on the polarisation, the reflectance runs from 55 to 59%, a contrast of 4 points.", "The absorption of a small sphere of it in water has no strong, clear peak between 0.5 and 5 eV, but rises to 57 μm² per μm³ by 5 eV. The sphere's plasmon needs ε₁ near −3.5 and a small ε₂.", "From 0.97 eV to 2.38 eV, ε₁ is negative for one polarisation and positive for another, and that is the widest of several such stretches. But to count as hyperbolic it has to be larger in size than ε₂ in both, and no such range is 0.05 eV wide. Within that stretch it comes nearest at 1.20 eV, where ε is −7.8 + 37i at 31° from a and 9.0 + 25i at 45° from c."]}, "run_times": {"this_property": ["r²SCAN single point with independent-particle optics (12 atoms, 240 k-points, 119 empty bands): 38 min on 16 vCPUs (AMD EPYC)."]}}